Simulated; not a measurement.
{"material": "amorphous Zr₃₉Cu₃₃Ti₂₈", "nominal_atomic_percent": {"Cu": 33.0, "Ti": 28.0, "Zr": 39.0}, "how_its_cells_were_made": "The learned potential PET-MAD-S 1.6 cooled 6 melts of about 100 atoms (starting temperature 1600 to 2000 K) at 13 to 16 K/ps, with its pressure corrected to DFT's, to 45% of their starting temperature, and then to 300 K in a few ps. VASP, in r²SCAN at one k-point, without spin, then relaxed each glass's atoms and volume at 0 K. So fast a quench leaves more disorder than a real glass has, and the composition may really crystallise or unmix.", "cell": "Number 3 of 6. One cell's values scatter about the glass's.", "atoms_in_the_cell": {"Cu": 32, "Ti": 27, "Zr": 38}, "structure": {"method": "A learned potential's quench, relaxed in r²SCAN by VASP.", "cubic_cell_side_angstrom": 11.976, "positions_angstrom": {"Cu": [[2.27, 0.15, 0.57], [8.65, 8.89, 2.02], [9.35, 6.63, 3.11], [11.42, 7.78, 1.77], [1.1, 8.67, 9.49], [2.3, 4.76, 2.55], [7.59, 5.84, 7.26], [1.25, 6.36, 0.95], [1.93, 6.47, 10.54], [10.16, 10.13, 6.6], [10.14, 11.69, 2.77], [4.61, 6.42, 11.78], [11.08, 1.72, 3.87], [11.69, 0.43, 0.41], [5.35, 7.48, 4.11], [9.16, 7.01, 8.94], [0.39, 10.33, 7.59], [0.01, 5.09, 6.47], [0.18, 4.25, 11.54], [3.45, 10.06, 2.65], [0.74, 9.13, 5.46], [0.69, 3.79, 4.29], [2.95, 0.57, 3.03], [3.35, 3.07, 4.07], [4.28, 1.63, 11.39], [10.75, 0.17, 8.17], [9.29, 6.95, 0.63], [4.55, 11.69, 7.75], [1.35, 8.74, 3.0], [9.3, 0.88, 6.19], [7.74, 8.23, 4.2], [8.18, 2.2, 11.19]], "Ti": [[6.08, 9.45, 2.65], [4.2, 5.17, 9.18], [8.69, 1.99, 8.65], [1.45, 1.4, 4.86], [9.86, 4.64, 8.25], [11.58, 11.67, 5.44], [3.97, 1.29, 5.88], [2.53, 10.97, 5.16], [10.29, 9.51, 9.22], [6.84, 6.87, 1.46], [3.01, 8.19, 4.99], [8.44, 1.87, 3.83], [2.31, 3.53, 6.53], [6.89, 4.02, 8.8], [4.79, 11.58, 0.97], [5.99, 2.91, 4.16], [5.18, 4.79, 2.31], [10.1, 4.08, 4.24], [8.27, 3.5, 6.23], [8.33, 11.23, 8.0], [3.55, 5.57, 4.64], [9.81, 6.24, 5.67], [3.81, 7.88, 9.82], [3.9, 2.37, 1.71], [8.0, 4.28, 2.05], [1.91, 1.96, 10.68], [9.31, 11.81, 10.61]], "Zr": [[8.2, 10.99, 4.51], [7.12, 5.64, 4.5], [3.63, 7.32, 2.11], [10.49, 8.99, 4.07], [1.09, 4.29, 9.0], [6.41, 0.37, 10.25], [2.93, 9.53, 7.56], [5.11, 7.16, 7.12], [1.84, 9.04, 0.24], [11.25, 6.94, 10.65], [3.51, 11.14, 10.18], [6.7, 6.68, 10.02], [1.69, 0.85, 7.74], [6.1, 9.59, 8.78], [9.04, 4.69, 11.1], [5.48, 0.11, 3.65], [7.88, 11.35, 1.24], [0.73, 11.22, 2.65], [5.51, 9.97, 5.67], [5.11, 4.17, 6.5], [6.58, 1.13, 6.6], [10.67, 9.82, 0.28], [9.91, 2.14, 1.26], [4.24, 2.41, 8.77], [11.1, 2.33, 10.02], [8.17, 9.06, 11.1], [2.23, 6.51, 7.35], [2.89, 4.4, 11.89], [8.18, 8.42, 6.85], [0.98, 2.55, 1.79], [0.63, 6.44, 4.16], [0.53, 11.26, 10.18], [11.26, 2.57, 6.71], [5.25, 9.21, 11.82], [11.4, 7.71, 7.29], [6.65, 1.89, 1.49], [5.88, 3.9, 11.47], [10.95, 5.07, 1.72]]}}, "density": {"method": "The volume that VASP's r²SCAN gave after the learned potential's quench.", "known_error": "Against 31 measured amorphous metals it was 3% high on average, and its root-mean-square error in a change was 9%.", "g_per_cm3": 6.57}, "resistivity": {"method": "Calculated by the Kubo–Greenwood formula, in r²SCAN without spin, by our plane-wave PAW DFT code, at 500 eV on a shifted 3×3×3 mesh. The formula's delta function is broadened to a half-width of 0.1 eV at 1/e of its height. The conductivity is averaged over the axes. The structure is VASP's relaxed one, with no thermal motion, so the temperature enters only by the Fermi function. Spin–orbit coupling, localisation beyond the cell, and a real sample's impurities, voids and surfaces are left out.", "known_error": "It narrowly missed our bar on 93 measured amorphous metals with under 40% of Mn, Fe and Co. It was about 10% low on average, and the root-mean-square error of the logarithm was 26% (32% among films), against 53% for one constant. By a split made afterwards, the 71 that are based on transition metals give 21% against 28%, with 83% of clearly different pairs in the right order, where our bar is 85%. All ten that measure over 300 µΩ cm came out at 0.4 to 0.7 of that. Only one of the 93 held nitrogen, and none was a boride or phosphide of an early transition metal.", "cautions": ["Some of these results are doubtful; see the notes after them."], "at_300_k_microohm_cm": 157.0, "at_other_broadenings_microohm_cm": {"0.05 eV": 156.0, "0.2 eV": 159.0, "0.4 eV": 155.0}, "notes_on_the_results": {"cautions": ["In this cell, Bragg reflections are stronger than in most of our glasses, and such partial order can lower the resistivity.", "Among the checked alloys that were calculated at 100 to 200 µΩ cm, one constant did as well as this method (22%), so a small difference from another such alloy may not be real."]}}, "density_of_states": {"method": "Our sums over the same levels, in r²SCAN without spin, by our plane-wave PAW DFT code, each broadened by exp(−x²/s²) with s = 0.15 eV, and counting both spins.", "known_error": "It wasn't checked against measurements. A measured Sommerfeld coefficient is larger than the bare one, by the electrons' coupling to vibrations and spins.", "at_the_fermi_level_per_ev_and_atom": 1.0}, "run_times": ["r²SCAN ground state and Kubo–Greenwood sums in our DFT code (97 atoms): 336 s on 16 vCPUs (AMD EPYC)."]}